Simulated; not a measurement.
{"formula": "ErAgP2Se6", "space_group": "P-31c", "property": "band gap", "method": {"name": "HSE06, without phonons or spin–orbit coupling", "program": "our DFT code", "known_error": "In our tests on 80 compounds of Cu or Ag, HSE06 missed the measured gap by 0.35 eV on average, and was usually too narrow."}, "notes": ["HSE06's band edges were sought on its k-mesh, at points where the ground state's bands lie at or near their edges, and where its own levels pointed to a narrower gap. So a place that symmetry doesn't fix is usually taken from those bands, and is only rough.", "Real 4f levels can lie within the gap, and absorb light below it.", "Coordinates of k are in the reciprocal axes of the conventional cell.", "The remaining notes are on the crystal's structure and ground state.", "Er is calculated as trivalent, with its 4f electrons held in the core, so their moment and levels are left out. Its PAW file is pslibrary's, regenerated with an added f projector that was set by agreement with VASP."], "values": {"band_gap_eV": 2.47, "gap_type": "indirect", "valence_top_at": "near k = (0.2, 0.2, 0.17)", "conduction_bottom_at": "near k = (0.62, −0.29, 0.11)", "least_direct_gap_eV": 2.59, "least_direct_gap_at": "near k = (0.29, 0.29, 0)"}, "structure": {"cell": {"a": 6.567, "c": 13.478}, "sites": [["Ag", "2c", "1/3", "2/3", 0.25], ["Er", "2a", 0, 0, 0.25], ["P", "4f", "1/3", "2/3", 0.6663], ["Se", "12i", 0.0199, 0.3438, 0.6175]], "relaxed_in": "r²SCAN+rVV10", "starting_structure": "a calculated one from the Materials Project"}, "ground_state": {"method": "r²SCAN+rVV10", "program": "our DFT code", "energy_above_hull_meV_per_atom": 0, "band_gap_eV": 1.89, "magnetic_order_without_4f_moments": "none"}, "notes_on_the_results": {"notes": ["At their nearest, the two edges' k-points lie 0.24 Å⁻¹ apart."]}, "run_times": {"this_property": ["Our DFT code, HSE06 single point with band energies (20 atoms, 32 k-points, bands at 4 k-points): 5.0 min on 16 vCPUs (AMD EPYC)."]}}